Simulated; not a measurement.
{"material": "Fd-3m YNi₂(111) on P6/mmm NbB₂(10-11)", "family": "joints between two conductors", "design": {"substrate": "NbB2", "film": "YNi2", "fit": 1}, "method": "One abrupt interface between two stoichiometric slabs in vacuum, at 0 K, with the film strained to the substrate. Indices are on the axes of each space group's standard setting. Each crystal was relaxed beforehand in r²SCAN+rVV10 in VASP. The learned potential PET-MAD ranked its faces and endings, and with D3 chose the arrangement, and but for magnetic metals and some other magnets set the film's thinning and inner displacements and each slab's far face, which DFT holds as they are. r²SCAN+rVV10 in our DFT code (PAW, 480 eV, dipole correction) relaxed up to 6 Å on each side of the interface, and the same atoms of each slab alone, for up to three pairs of endings. The values are those of the pair with the highest work of separation less the cost of its two cuts, which is the potential's less what the bare slabs gain in DFT. That pair's bare film is then compared, by its shape, with a table, made once beforehand, of the substrates that this library's calculations relaxed for the same cut of its face. Here the most like of them lies clearly above the lowest in a cell that tiles this one, of those with no more paired anions. So the film is also started from that lowest slab, strained to fit, and relaxed and run in the same way as the search's. It ends 0.16 J/m² lower, so the work of separation, the film's bare levels and the contact potential are that film's.", "check_against_measurements": {"summary": "The works were compared with published values for 30 pairs. The 6 pairs of solid elements, whose values rest on estimated surface energies, were 0.27 J/m² off (root mean square), but the 24 of a metal on a carbide, nitride or boride, mostly measured as liquid drops and then raised by 28% (the median by which the solid metals' calculated surface energies exceed their liquids' measured surface tensions), were 1.3 J/m² too high on average, and their differences hardly beat predicting none (1.15 against 1.26 J/m²). The work functions of 41 faces, nearly all of elements, were 0.31 eV off, and 0.11 eV too low on average. Works between other compounds, and the distance, are unchecked. About a fifth of the library was added after this comparison: most of its magnets, ordered alloys and semimetals, every crystal of over 24 atoms, and those with Pr, Nd or a noble gas.", "properties": {"work of separation": {"bar": "missed, with an error in a change of 1.18 J/m², against a bar of 0.45 and 1.44 for predicting no change", "least_change_taken_as_resolved": "1.45 J/m²"}, "contact potential": {"bar": "missed, with an error in a change of 0.41 eV, against a bar of 0.30 and 0.82 for predicting no change", "least_change_taken_as_resolved": "0.45 eV"}}}, "warnings": ["Nothing tests how far the two crystals would react in time, or whether this interface could be grown. Other faces, endings or oxygen contents can give very different values."], "caution": "Some of these results are doubtful; see the notes after them.", "substrate": {"formula": "NbB2", "space_group": "P6/mmm", "lattice_lengths_A": [3.098, 3.098, 3.32], "face": "(10-11)", "cells_in_the_ending": 1, "outer_planes_before_relaxing": "B, Nb at 0.3 Å, B at 0.7 Å, B at 2.1 Å", "on_the_relaxed_bare_face": "each element's outermost atom lies at a depth of 0.0 Å for B and 0.4 Å for Nb", "bare_work_function_eV": 4.42}, "film": {"formula": "YNi2", "space_group": "Fd-3m", "lattice_lengths_A": [7.101, 7.101, 7.101], "face": "(111)", "cells_in_the_ending": 1, "outer_planes_before_relaxing": "Ni, Y at 0.5 Å, Ni₃ at 2.0 Å", "on_the_relaxed_bare_face": "each element's outermost atom lies at a depth of 0.0 Å for Ni and 0.1 Å for Y", "note": "The lattice lengths are the unstrained crystal's, and the bare levels the strained film's.", "bare_work_function_eV": 3.49}, "fit": "3 cells of YNi₂(111) on 5 of NbB₂(10-11), with [11-2] along [10-1-2], in 66.1 Å² and 144 atoms; the film is strained by +2.8% and −1.8% in the plane and −0.2% along its normal", "values": {"work_of_separation_J_per_m2": 3.1, "shortest_distance_across_A": 2.0, "contact_potential_eV": -0.92}, "standard_errors": {}, "definitions": {"work_of_separation_J_per_m2": "The energy to part the interface into two relaxed slabs, with the film still strained.", "shortest_distance_across_A": "The shortest distance between an atom of the substrate and one of the film.", "contact_potential_eV": "The film's work function less the substrate's, on the bare faces that join."}, "search": ["the learned potential PET-MAD, with D3's dispersion, relaxed 48 placings of 3 pairs of endings, and has a work of separation of 3.67 J/m² for this one, against its own bare slabs", "NbB₂ ends, before relaxing and in one cell of its face, in B, Nb at 0.3 Å, B at 0.7 Å, B at 2.1 Å", "YNi₂ ends, before relaxing and in one cell of its face, in Ni, Y at 0.5 Å, Ni₃ at 2.0 Å"], "other_endings": ["with YNi₂ ending in Y, Ni at 0.5 Å, Y at 1.0 Å, Ni₃ at 2.6 Å, the search's own cells rank 0.21 J/m² behind in the same DFT, and that pair was taken no further", "with YNi₂ ending in Y, Ni₃ at 1.5 Å, the search's own cells rank 1.09 J/m² behind in the same DFT, and that pair was taken no further"], "bonding": "shortest distance across 2.00 Å (Ni–B, the film's atom first); contacts within 1.17 times their covalent radii and 0.7 Å of both atoms' shortest: Ni–B 7.6 per nm² at 2.00–2.31 Å, Y–B 9.1 per nm² at 2.42–2.98 Å, Ni–Nb 3.0 per nm² at 2.55–2.66 Å", "structure": {"cell_A": [[0.0, 8.537, 0.0], [-7.746, -4.268, 0.0], [0.0, 0.0, 38.4]], "symbols": "B Nb B B Nb B B Nb B B Nb B B Nb B B Nb B B Nb B B Nb B B Nb B B Nb B B Nb B B Nb B B Nb B B Nb B B Nb B B Nb B B Nb B B Nb B B Nb B B Nb B B Nb B B Nb B B Nb B B Nb B B Nb B B Nb B B Nb B B Nb B B Nb B B Nb B Y Ni Ni Ni Y Ni Y Ni Ni Ni Y Ni Y Ni Ni Ni Y Ni Y Ni Ni Ni Y Ni Y Ni Ni Ni Y Ni Y Ni Ni Ni Y Ni Y Ni Ni Ni Y Ni Y Ni Ni Ni Y Ni Y Ni Ni Ni Y Ni", "substrate_atoms": 90, "positions_from_the_learned_potential_A": [[-6.19, 1.91, 7.02], [-4.65, 0.12, 7.41], [-4.65, 2.54, 7.43], [-4.65, 3.64, 9.05], [-6.2, 1.81, 9.42], [-6.2, 4.22, 9.74], [-4.65, 1.08, 11.14], [-4.65, 3.49, 11.49], [-6.2, 1.62, 11.84], [-6.2, 2.75, 13.23], [-4.65, 0.89, 13.58], [-4.64, 3.29, 13.94], [-6.19, 0.15, 15.33], [-6.2, 2.56, 15.66], [-4.65, 0.71, 16.04], [-4.66, 1.85, 17.5], [-6.22, -0.01, 17.68], [-6.23, 2.45, 18.06], [-3.1, 1.91, 7.02], [-1.55, 0.12, 7.41], [-1.55, 2.54, 7.43], [-1.55, 3.64, 9.05], [-3.1, 1.81, 9.42], [-3.1, 4.22, 9.74], [-1.55, 1.08, 11.14], [-1.55, 3.49, 11.49], [-3.1, 1.62, 11.84], [-3.1, 2.75, 13.23], [-1.56, 0.89, 13.57], [-1.56, 3.3, 13.92], [-3.11, 0.15, 15.33], [-3.1, 2.56, 15.69], [-1.56, 0.72, 15.99], [-1.56, 1.81, 17.56], [-3.11, 0.0, 17.69], [-3.11, 2.39, 18.13], [-4.65, -2.35, 7.02], [-3.1, 4.39, 7.41], [-3.1, 6.81, 7.43], [-3.1, -0.63, 9.05], [-4.65, -2.46, 9.42], [-4.65, -0.05, 9.74], [-3.1, 5.35, 11.14], [-3.1, -0.78, 11.49], [-4.65, 5.89, 11.84], [-4.65, -1.52, 13.23], [-3.1, 5.16, 13.58], [-3.1, -0.98, 13.94], [-4.64, 4.41, 15.34], [-4.64, -1.71, 15.69], [-3.09, 4.98, 16.04], [-3.08, 6.11, 17.51], [-4.64, 4.28, 17.71], [-4.64, -1.88, 18.16], [-7.74, -2.35, 7.02], [-6.19, 4.39, 7.41], [-6.2, -1.72, 7.43], [-6.2, -0.63, 9.05], [-7.74, -2.46, 9.42], [-7.75, -0.05, 9.74], [-6.2, -3.19, 11.14], [-6.2, -0.78, 11.49], [-7.75, -2.64, 11.84], [-0.0, 2.75, 13.23], [-6.19, -3.38, 13.57], [-6.19, -0.97, 13.93], [-0.0, 0.15, 15.28], [-7.74, -1.71, 15.61], [-6.18, 4.99, 15.99], [-6.2, -2.45, 17.53], [-0.01, 0.03, 17.58], [-0.01, 2.45, 17.87], [-1.55, 6.18, 7.02], [-7.74, 0.12, 7.41], [-7.74, 2.54, 7.43], [-7.74, 3.64, 9.05], [-1.55, 6.07, 9.42], [-1.55, -0.05, 9.74], [-0.0, 5.35, 11.14], [-7.74, 3.49, 11.49], [-1.55, 5.89, 11.84], [-1.55, 7.02, 13.23], [-7.74, 0.88, 13.57], [-7.74, 3.29, 13.92], [-1.55, 4.42, 15.32], [-1.55, 6.83, 15.66], [-7.74, 0.72, 16.0], [-7.74, 1.83, 17.54], [-1.52, 4.26, 17.66], [-1.51, 6.73, 18.03], [-5.02, 4.55, 31.38], [-1.16, 2.39, 29.86], [-7.61, -4.02, 29.88], [-6.33, -1.88, 29.86], [-5.03, 4.52, 28.34], [-7.61, -2.57, 27.85], [-7.61, 3.14, 27.35], [-6.32, -3.27, 25.82], [-5.03, 3.13, 25.82], [-1.16, 1.0, 25.82], [-7.61, 3.13, 24.25], [-5.06, 4.56, 23.81], [-7.62, -2.52, 23.26], [-3.77, 3.91, 21.82], [-5.06, -2.51, 21.82], [-6.33, 3.86, 21.73], [-7.5, -2.41, 20.16], [-2.56, 3.25, 19.86], [-7.61, 0.28, 31.38], [-3.74, -1.88, 29.86], [-2.45, 4.52, 29.88], [-1.17, 6.66, 29.86], [-7.61, 0.26, 28.34], [-2.45, 5.96, 27.85], [-2.45, 3.14, 27.35], [-1.16, 5.27, 25.82], [-7.61, -1.14, 25.82], [-3.74, 5.26, 25.82], [-2.45, 3.13, 24.25], [-7.62, 0.3, 23.83], [-2.44, 6.02, 23.26], [-6.34, -0.35, 21.81], [-7.62, 1.72, 21.82], [-1.16, 3.9, 21.78], [-2.68, 6.05, 20.13], [-4.97, -0.95, 19.9], [-2.44, 0.28, 31.38], [-6.32, 2.39, 29.86], [-5.03, 0.25, 29.88], [-3.75, 2.39, 29.86], [-2.45, 0.26, 28.34], [-5.03, 1.69, 27.85], [-5.03, -1.12, 27.35], [-3.74, 1.0, 25.82], [-2.45, -1.14, 25.82], [-6.32, 1.0, 25.82], [-5.03, -1.14, 24.26], [-2.42, 0.3, 23.81], [-5.04, 1.75, 23.25], [-1.14, -0.4, 21.75], [-2.41, 1.75, 21.8], [-3.71, -0.35, 21.84], [-4.89, 1.78, 20.12], [-7.61, 2.93, 19.69]], "relaxed_positions_A": [[-6.19, 1.91, 7.02], [-4.65, 0.12, 7.41], [-4.65, 2.54, 7.43], [-4.65, 3.64, 9.05], [-6.2, 1.81, 9.42], [-6.2, 4.22, 9.74], [-4.65, 1.08, 11.14], [-4.65, 3.49, 11.49], [-6.2, 1.62, 11.84], [-6.2, 2.75, 13.23], [-4.65, 0.91, 13.58], [-4.64, 3.31, 13.95], [-6.19, 0.19, 15.33], [-6.2, 2.6, 15.67], [-4.65, 0.76, 16.05], [-4.67, 1.9, 17.52], [-6.21, 0.04, 17.68], [-6.23, 2.5, 18.08], [-3.1, 1.91, 7.02], [-1.55, 0.12, 7.41], [-1.55, 2.54, 7.43], [-1.55, 3.64, 9.05], [-3.1, 1.81, 9.42], [-3.1, 4.22, 9.74], [-1.55, 1.08, 11.14], [-1.55, 3.49, 11.49], [-3.1, 1.62, 11.84], [-3.1, 2.75, 13.23], [-1.56, 0.91, 13.56], [-1.56, 3.31, 13.93], [-3.1, 0.19, 15.34], [-3.1, 2.6, 15.69], [-1.56, 0.77, 16.0], [-1.56, 1.87, 17.57], [-3.1, 0.06, 17.69], [-3.11, 2.44, 18.16], [-4.65, -2.35, 7.02], [-3.1, 4.39, 7.41], [-3.1, 6.81, 7.43], [-3.1, -0.63, 9.05], [-4.65, -2.46, 9.42], [-4.65, -0.05, 9.74], [-3.1, 5.35, 11.14], [-3.1, -0.78, 11.49], [-4.65, 5.89, 11.84], [-4.65, -1.52, 13.23], [-3.1, 5.17, 13.58], [-3.1, -0.96, 13.95], [-4.64, 4.46, 15.34], [-4.65, -1.66, 15.69], [-3.1, 5.03, 16.04], [-3.08, 6.16, 17.53], [-4.64, 4.33, 17.68], [-4.64, -1.84, 18.18], [-7.74, -2.35, 7.02], [-6.19, 4.39, 7.41], [-6.2, -1.72, 7.43], [-6.2, -0.63, 9.05], [-7.74, -2.46, 9.42], [-7.75, -0.05, 9.74], [-6.2, -3.19, 11.14], [-6.2, -0.78, 11.49], [-7.75, -2.64, 11.84], [0.0, 2.75, 13.23], [-6.19, -3.37, 13.56], [-6.19, -0.96, 13.93], [-0.0, 0.2, 15.3], [-7.74, -1.66, 15.61], [-6.19, 5.04, 16.0], [-6.2, -2.4, 17.55], [-0.0, 0.07, 17.6], [-0.01, 2.5, 17.89], [-1.55, 6.18, 7.02], [-7.74, 0.12, 7.41], [-7.74, 2.54, 7.43], [-7.74, 3.64, 9.05], [-1.55, 6.07, 9.42], [-1.55, -0.05, 9.74], [0.0, 5.35, 11.14], [-7.74, 3.49, 11.49], [-1.55, 5.89, 11.84], [-1.55, 7.02, 13.23], [-7.75, 0.9, 13.56], [-7.75, 3.31, 13.93], [-1.55, 4.46, 15.33], [-1.54, 6.86, 15.67], [-7.74, 0.77, 16.0], [-7.74, 1.87, 17.53], [-1.53, 4.31, 17.67], [-1.52, 6.77, 18.07], [-5.04, 4.55, 31.42], [-1.17, 2.39, 29.91], [-7.63, -4.01, 29.92], [-6.34, -1.88, 29.91], [-5.05, 4.53, 28.38], [-7.63, -2.57, 27.89], [-7.63, 3.15, 27.39], [-6.34, -3.27, 25.87], [-5.05, 3.13, 25.86], [-1.18, 1.0, 25.86], [-7.63, 3.14, 24.3], [-5.08, 4.58, 23.83], [-7.64, -2.52, 23.31], [-3.78, 3.91, 21.87], [-5.09, -2.5, 21.85], [-6.37, 3.87, 21.76], [-7.54, -2.41, 20.21], [-2.54, 3.28, 19.9], [-7.62, 0.29, 31.42], [-3.75, -1.87, 29.91], [-2.46, 4.52, 29.92], [-1.18, 6.66, 29.91], [-7.63, 0.26, 28.38], [-2.47, 5.97, 27.89], [-2.47, 3.15, 27.39], [-1.18, 5.27, 25.87], [-7.63, -1.13, 25.86], [-3.76, 5.27, 25.86], [-2.47, 3.14, 24.31], [-7.64, 0.31, 23.86], [-2.45, 6.03, 23.3], [-6.36, -0.33, 21.84], [-7.65, 1.73, 21.84], [-1.17, 3.92, 21.81], [-2.75, 6.05, 20.17], [-5.02, -0.92, 19.92], [-2.46, 0.29, 31.42], [-6.34, 2.39, 29.91], [-5.05, 0.25, 29.92], [-3.76, 2.39, 29.91], [-2.46, 0.26, 28.38], [-5.05, 1.7, 27.89], [-5.05, -1.12, 27.39], [-3.76, 1.0, 25.87], [-2.46, -1.13, 25.86], [-6.34, 1.0, 25.86], [-5.05, -1.13, 24.31], [-2.43, 0.31, 23.83], [-5.06, 1.76, 23.32], [-1.18, -0.4, 21.74], [-2.43, 1.76, 21.83], [-3.74, -0.33, 21.86], [-4.91, 1.83, 20.17], [-7.71, 2.82, 19.64]], "largest_force_eV_per_A": 0.046}, "notes_on_the_results": {"warnings": ["Alone, the slab of YNi₂ has rearranged, moving an atom of Ni by 2.6 Å. Its bare levels are that slab's, and the work is measured against it.", "The joined cell is the search's own, and wasn't started again from the lower bare film, so it may not be the lowest. A lower one would have a higher work, and could have another line-up and dipole.", "The comparison with measurements had each search's own bare slabs and joined cell, so it doesn't test a work that is found this way."]}, "run_times": ["structure search with the learned potential PET-MAD and D3 (144 atoms): 278 s on 16 vCPUs (AMD EPYC).", "r²SCAN+rVV10 relaxation of a slab in our DFT code, 7 runs (54 to 144 atoms): 44 to 293 s each on 16 vCPUs (AMD EPYC).", "r²SCAN+rVV10 single point of a slab in our DFT code, 7 runs (54 to 144 atoms): 36 to 308 s each on 16 vCPUs (AMD EPYC, Intel Xeon).", "r²SCAN+rVV10 relaxation of the film that starts from the table's slab in our DFT code (54 atoms): 113 s on 16 vCPUs (Intel Xeon).", "r²SCAN+rVV10 single point of the film that starts from the table's slab in our DFT code (54 atoms): 70 s on 16 vCPUs (Intel Xeon)."]}